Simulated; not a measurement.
{"formula": "C13H12O5", "space_group": "P2_1", "property": "effective masses", "method": {"name": "r²SCAN+rVV10 without spin–orbit coupling or phonons, as the bare bands' conductivity masses, averaged over each edge's carriers at 300 K", "program": "The DFT code and BoltzTraP2 26.3.1"}, "notes": ["A carrier's mass is the harmonic mean over directions.", "The distance to the next band is the least at one k-point, among the states within 0.1 eV of the edge.", "A density-of-states mass gives the effective density of states at 300 K, and can lie under the conductivity mass where a band isn't parabolic.", "Values are capped at 50 mₑ. A heavier mass is only rough, and the interpolation's noise can make it far too light.", "Coordinates of k are in the reciprocal axes of the conventional cell.", "The remaining notes are on the crystal's structure and ground state.", "In a crystal of molecules, the gap in r²SCAN+rVV10 was typically 35 to 45% narrower than by G₀W₀ in our tests."], "values": {"electron_mass_mₑ": 16, "electron_masses_by_direction_mₑ": {"at 14° from the normal to the ab plane": 12, "at 14° from a": 15, "along b": 23}, "electron_density_of_states_mass_mₑ": 9.2, "effective_density_of_conduction_states_at_300_K_per_cm3": 7e+20, "conduction_bottom_at": "zone-boundary point k = (0.5, 0, 0)", "distance_to_the_next_conduction_band_eV": 0.0, "hole_mass_mₑ": 22, "hole_masses_by_direction_mₑ": {"along b": 9.4, "at 7° from c": 36, "at 7° from the normal to the bc plane": "over 50"}, "hole_density_of_states_mass_mₑ": 14, "effective_density_of_valence_states_at_300_K_per_cm3": 1.4e+21, "valence_top_at": "Γ", "distance_to_the_next_valence_band_eV": 0.0}, "structure": {"cell": {"a": 6.799, "b": 7.984, "c": 10.517, "beta": 102.34}, "sites": [["C", "2a", 0.0229, 0.0048, 0.3151], ["C", "2a", 0.0715, 0.7804, 0.0265], ["C", "2a", 0.0934, 0.8634, 0.1441], ["C", "2a", 0.0771, 0.6024, 0.5955], ["C", "2a", 0.0681, 0.422, 0.8048], ["C", "2a", 0.1251, 0.2583, 0.0427], ["C", "2a", 0.1833, 0.0126, 0.7626], ["C", "2a", 0.2042, 0.7397, 0.6742], ["C", "2a", 0.2249, 0.9915, 0.326], ["C", "2a", 0.2127, 0.5, 0.5276], ["C", "2a", 0.2649, 0.3955, 0.875], ["C", "2a", 0.2901, 0.3141, 0.9939], ["C", "2a", 0.3768, 0.5086, 0.3524], ["H", "2a", 0.0374, 0.1634, 0.4789], ["H", "2a", 0.073, 0.0534, 0.8171], ["H", "2a", 0.2, 0.7356, 0.9905], ["H", "2a", 0.152, 0.1971, 0.1366], ["H", "2a", 0.3212, 0.9719, 0.8281], ["H", "2a", 0.2145, 0.1128, 0.6996], ["H", "2a", 0.2903, 0.4066, 0.2987], ["H", "2a", 0.3509, 0.0416, 0.3955], ["H", "2a", 0.3931, 0.4372, 0.8375], ["H", "2a", 0.4112, 0.6045, 0.2873], ["H", "2a", 0.4398, 0.2915, 0.0518], ["H", "2a", 0.4865, 0.9575, 0.5871], ["O", "2a", 0.0919, 0.8745, 0.682], ["O", "2a", 0.2725, 0.9045, 0.2249], ["O", "2a", 0.2579, 0.5914, 0.4316], ["O", "2a", 0.2731, 0.3596, 0.5557], ["O", "2a", 0.38, 0.724, 0.726]], "relaxed_in": "r²SCAN+rVV10", "starting_structure": "a measured one from the Crystallography Open Database"}, "ground_state": {"method": "r²SCAN+rVV10", "program": "dft", "energy_above_hull_meV_per_atom": 240, "magnetic_order": "none"}, "notes_on_the_results": {"notes": ["The valence band comes within 0.02 eV of its top at the zone-boundary point k = (0.5, 0, 0) too.", "Holes, whose edge lies at Γ: 9.41 mₑ along b, 36.5 at 7° from c and 200 at 7° from the normal to the bc plane, with a harmonic mean of 21.6. Their band comes within 0.02 eV of that edge at the zone-boundary point k = (0.5, 0, 0), where the gap counts as direct. Their density-of-states mass, with all bands and valleys, is 14.3 mₑ. At the edge's own wavevector, the next band lies 0.16 eV lower. Among the states within 0.1 eV of the edge, that vertical distance falls to zero.", "The remaining notes are on the crystal's structure and ground state.", "Its volume ends 6% smaller than in the measured structure from which it began. The calculation leaves out thermal and zero-point expansion."], "on_the_method": {"known_error": "We have no test on crystals of molecules or on bands as narrow as its electrons' and holes', whose masses depend strongly on the functional, and whose real carriers often hop as small polarons."}}, "run_times": {"this_property": ["r²SCAN+rVV10 single point with band energies, 6 runs (60 atoms, 24 k-points): from 9 s (bands at 1 k-point) to 77 s (bands at 320 k-points) on 16 vCPUs, summing to 4.0 min.", "BoltzTraP2, band interpolation and Boltzmann transport (60 atoms, 4 bands, 244 irreducible k-points): 3 s on 4 vCPUs (AMD EPYC).", "Together these used 64 vCPU-minutes."]}}